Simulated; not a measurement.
{"fragment": "Ti(C6H6)", "formula": "TiC6H6", "abbreviations": {"C6H6": "benzene, C6H6"}, "face": "Ti₅Si₃(0001)", "about": "Part of a network of reactions for the thermal atomic layer deposition of Ti5Si3 on itself. The slab was cut from the crystal at rev-vdW-DF2's lattice (a = 7.444, c = 5.105 Å), and is 7.7 Å thick, with its lowest 53% of atoms held and Si and Ti outermost. In rev-vdW-DF2 it had the lowest surface energy of 13 endings of 3 low-index faces that aren't polar, each in its smallest cell, at chemical potentials midway between those of the film's equilibria with its two neighbouring solids. It's a magnet in rev-vdW-DF2, with up to 0.3 μB on an atom, and the learned potentials that proposed its structures take no spin. In rev-vdW-DF2's tests of this slab with Cl, CO and an adatom, a finer k-mesh than the energies' moved an energy of adsorption by up to 0.005 eV (0.2%), and more held layers by 0.08 eV (3.8%), where the percentages are of those energies' mean size. The moments lie in the slab's held underside, and the calculated crystal has none. They vary by a few μB a cell with the method and the k-mesh, at little cost in energy. r²SCAN+rVV10 would make the clean slab a stronger magnet, and 10 meV an atom lower than without spin, but that state isn't used.", "method": "Plane-wave PAW DFT. rev-vdW-DF2 made the structures and vibrations, from starts that learned potentials proposed, and r²SCAN+rVV10, optB88-vdW and RPBE are single points on those structures. optB88-vdW is close kin to rev-vdW-DF2, so their agreement shows little, and RPBE has no dispersion, so it binds large fragments too weakly. A star marks what is adsorbed. Each fragment is alone in its cell on a clean face, where a film that grows is crowded and rough. Energies are electronic, with no zero-point energy unless they say so. The slab is Ti54Si36, with its lowest 48 atoms held, in a cell of 1.44 nm² by 25 Å, with a dipole correction. Its k-mesh is 2×2 shifted for structures and 3×3 shifted for energies, which are extrapolated from a Gaussian smearing of 0.2 eV. Each energy had a search for lower electronic states. rev-vdW-DF2's also tested for a magnet, and the other methods have spin only where it found one. Free molecules and solids were relaxed in rev-vdW-DF2 too, in cells and meshes of their own, and each method has one cutoff for them and the slab. Atoms count as bonded within 1.22 times the sum of their covalent radii plus 0.1 Å, and hollows of different stacking aren't told apart. Wavenumbers are with the slab held still, so by the reduced mass the stretch of a bond to one of its atoms is too low, by up to about half where that atom is much the lighter.", "search": "The learned potential PET-MAD relaxed 112 starts, which were made by docking it at random sites. It then tried 96 changes to the lowest. Another learned potential relaxed 144 more starts. DFT relaxed 5 of the proposed structures.", "known_errors": ["Against 9 binding energies of H, O and small molecules on Ru, Rh and Ir, derived from measurements, the mean absolute error was 0.33 eV (29% of the mean size) in rev-vdW-DF2, 0.49 (43%) in r²SCAN+rVV10, 0.33 (29%) in optB88-vdW and 0.29 (25%) in RPBE. In rev-vdW-DF2, all of them were too strong. RPBE's error is mostly that of NH₃ and two alkanes, which it binds too weakly or not at all. In rev-vdW-DF2, 7 differences between them of over 0.2 eV (0.61 on average) were 25% off, and 100% had the right sign. So rev-vdW-DF2 missed our pass mark (0.2 eV and 25%, with differences under 50% off and 85% right in sign). Trends between faces are barely tested. No measured case had a halogen, a precursor or a large ligand, or was on Mo or a compound.", "In all 26 whole reactions that were checked against tabulated enthalpies (of metal halides, carbonyls and RuO₄), all four methods put the way from the gaseous precursor to the film too far uphill, by a mean 1.6 to 1.9 eV a molecule (47% to 57% of the mean size). Their spread doesn't show this error, and how it's shared among the steps is unknown.", "A random 75 early fragments were searched again, about three times as hard and from another seed. In rev-vdW-DF2 that found a state over 0.1 eV lower (3% of a mean formation energy) in 6 of them, by at most 0.8 eV. The larger ones among them had had about 50 to 65 starts on PET-MAD, where later ones have 112."], "first_starts_that_became_something_else_on_PET-MAD": {"Ti(cyclo[CCHCHCHCHCH])* + H*": 1}, "formation_energy_eV": {"reaction": "Ti(solid) + 6 CH4(g) → Ti(C6H6)* + 9 H2(g)", "rev-vdW-DF2": 4.05, "r²SCAN+rVV10": 4.79, "optB88-vdW": 4.09, "RPBE": 6.15, "range": "2.10 eV, 44% of their mean size (0.74 eV without RPBE)", "signs": "agree"}, "in_rev-vdW-DF2": {"bonded": "Ti to 3 Si and 3 Ti; C to 1 Ti (×2); C to 2 Ti", "bonds_to_the_slab_Å": {"Ti1–Si(s)": [2.51, 2.59, 2.85], "Ti1–Ti(s)": [2.59, 2.81, 3.3], "C2–Ti(s)": [2.24], "C4–Ti(s)": [2.36, 2.45], "C6–Ti(s)": [2.24]}, "own_bonds_Å": {"Ti1–C2": 2.47, "C2–C4": 1.55, "C4–C6": 1.48, "C6–C8": 1.4, "Ti1–C10": 2.67, "C8–C10": 1.41, "Ti1–C12": 2.18, "C2–C12": 1.45, "C10–C12": 1.42}, "bader_charge_e": "not given, as its basins were doubtful", "work_function_eV": {"clean": 4.54, "with_it": 4.0}, "d_band_centre_of_the_bonded_atoms_when_clean_eV": 1.02, "moment_of_the_cell_μB": {"clean": 2.07, "with_it": 3.62}, "largest_move_of_a_slab_atom_Å": 0.29, "wavenumbers_cm-1": "94 108 147 161 222 226 239 272 317 394 468 527 572 579 631 687 736 757 830 883 928 932 967 1021 1059 1102 1119 1178 1272 1341 1365 1416 1475 2675 2981 2983 2996 3072 3090", "poses_and_their_eV_above_it_on_the_structures_mesh": [["Ti to 3 Si and 3 Ti; C to 1 Ti (×2); C to 2 Ti", 0.0], ["Ti to 3 Si and 4 Ti", 0.02], ["Ti to 3 Si and 3 Ti; C to 1 Ti (×3); C to 3 Ti; H to 1 Ti", 0.07]], "structure_Å": "Ti1 0.00 0.00 1.27; C2 -0.56 -2.26 2.10; H3 0.31 -2.91 2.29; C4 -1.82 -3.04 1.64; H5 -1.76 -4.11 1.96; C6 -3.07 -2.39 2.10; H7 -3.98 -3.01 2.19; C8 -3.09 -1.11 2.65; H9 -4.06 -0.65 2.86; C10 -1.91 -0.45 3.08; H11 -2.01 0.46 3.68; C12 -0.68 -1.14 3.00; H13 0.13 -0.92 3.71; Ti(s) 0.28 0.40 -1.27; Ti(s) -1.96 2.24 -0.16; Ti(s) -0.39 -2.40 -0.13; Si(s) -1.95 -0.37 -0.27; Si(s) 0.54 2.58 0.20; Si(s) 1.99 -1.09 0.03; Ti(s) -3.44 -2.46 -0.11"}, "doubts": ["Some of these results are doubtful; see the notes after them."], "notes_on_the_results": {"doubts": ["It has no spin in r²SCAN+rVV10, which would make the slab a stronger magnet. Its energy includes rev-vdW-DF2's change with spin less the clean slab's, of -0.04 eV.", "It had the program's warning on its electronic state: unconfirmed state."]}, "run_times": ["a search for a fragment's poses with the learned potential PET-MAD (103 atoms): 855 s on 16 vCPUs (AMD EPYC).", "relaxations with a learned potential, and not DFT (103 atoms): 26 s on one shared H100.", "rev-vdW-DF2 relaxation of a slab, 6 runs (90 to 103 atoms): 360 to 2,601 s each on 16 vCPUs (AMD EPYC).", "rev-vdW-DF2 single point on a slab, with a search for lower electronic states, 4 runs (90 to 103 atoms): 38 to 9,352 s each on 16 vCPUs (AMD EPYC, Intel Xeon).", "r²SCAN+rVV10 single point on a slab, with a search for lower electronic states, 2 runs (90 to 103 atoms): 176 to 334 s each on 16 vCPUs (AMD EPYC, Intel Xeon).", "optB88-vdW single point on a slab, with a search for lower electronic states (90 atoms): 889 s on 16 vCPUs (AMD EPYC).", "RPBE single point on a slab, with a search for lower electronic states (90 atoms): 1,175 s on 16 vCPUs (AMD EPYC).", "rev-vdW-DF2 single point on a slab, with a search for lower electronic states, 2 runs (103 atoms): 905 to 2,125 s each on 32 vCPUs (Intel Xeon).", "rev-vdW-DF2 force constants of an adsorbate by finite differences in the DFT code, 3 runs (103 atoms): 1,161 to 1,842 s each on 16 vCPUs (AMD EPYC, Intel Xeon).", "optB88-vdW single point on a slab, with a search for lower electronic states (103 atoms): 584 s on 32 vCPUs (AMD EPYC).", "RPBE single point on a slab, with a search for lower electronic states (103 atoms): 1,221 s on 32 vCPUs (Intel Xeon)."]}